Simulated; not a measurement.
{"formula": "La2ScSb3", "space_group": "C2/m", "property": "relaxed structure and formation energy", "method": {"name": "r²SCAN+rVV10", "program": "dft"}, "notes": ["A learned potential took the relaxation's first steps, and DFT finished it. No distortion of lower symmetry was looked for, except any that an order of spins or orbitals brings, so the crystal may be unstable against one.", "The values with spin–orbit coupling rest on a further run, with no atom moved. All the others leave it out.", "The hull is built from a list of measured and predicted phases of these elements, in the same method. Most of those were relaxed by a learned potential and then loosely by DFT, which in a few left the potential's cell as it was.", "In our tests the cohesive energies of 22 transition metals missed by 0.4 eV per atom on average, and a compound carries its elements' errors in proportion.", "The states at the Fermi level are averaged over about 0.1 eV.", "A label such as La1 counts that element's sites, in the structure's order.", "The formation energy is relative to double hcp La, hcp Sc (ferromagnetic in r²SCAN+rVV10, unlike the real metal; the moments lower that metal by about 40 meV per Sc atom) and rhombohedral Sb.", "Our list of phases has no other structure of this formula, so none was compared."], "values": {"formation_energy_eV_per_atom": -1.34, "energy_above_hull_meV_per_atom": 49, "cohesive_energy_eV_per_atom": 4.85, "band_gap_eV": 0.0, "states_at_fermi_level_per_eV_per_atom": 0.12, "unenhanced_sommerfeld_coefficient_mJ_per_K2_per_mol_of_atoms": 0.28, "density_g_per_cm3": 6.04, "volume_Å3_per_atom": 31.52, "magnetic_order": "none", "formation_energy_with_spin_orbit_eV_per_atom": -1.344, "band_gap_with_spin_orbit_eV": 0.0, "states_at_fermi_level_with_spin_orbit_per_eV_per_atom": 0.13, "dimensions_of_bonding": 3, "is_polar": false, "nearest_neighbours_Å": {"Sc–Sb": 3.03, "La–Sb": 3.16}, "neighbours": {"La1": "6 Sb (2 at 3.16 and 4 at 3.28 Å) [octahedron, angles 85 to 95°]", "La2": "6 Sb (2 at 3.18 and 4 at 3.19 Å) [octahedron, angles 85 to 95°]", "La3": "6 Sb (2 at 3.18, 2 at 3.26 and 2 at 3.29 Å) [octahedron, angles 85 to 96°]", "Sc": "6 Sb (4 at 3.03 and 2 at 3.04 Å) [octahedron, angles 84 to 92°]", "Sb1": "2 Sc at 3.03 Å and 4 La (1 at 3.16, 1 at 3.18 and 2 at 3.26 Å)", "Sb2": "2 Sc at 3.03 and 3.04 Å and 4 La at 3.18 to 3.29 Å"}, "lowest_mixture_of_other_formulas": [{"formula": "LaSb", "space_group": "Fm-3m", "share_of_atoms": 0.667, "formation_energy_eV_per_atom": -1.52, "structure_is_from": "the Materials Project"}, {"formula": "ScSb", "space_group": "Fm-3m", "share_of_atoms": 0.333, "formation_energy_eV_per_atom": -1.13, "structure_is_from": "the Materials Project"}], "energy_above_that_mixture_meV_per_atom": 49}, "structure": {"cell": {"a": 7.745, "b": 13.417, "c": 7.73, "beta": 109.65}, "sites": [["La", "2a", 0, 0, 0], ["La", "2d", 0, 0.5, 0.5], ["La", "4g", 0, 0.3379, 0], ["Sc", "4h", 0, 0.1683, 0.5], ["Sb", "4i", 0.2268, 0, 0.7277], ["Sb", "8j", 0.248, 0.1742, 0.2669]], "relaxed_in": "r²SCAN+rVV10", "before_relaxation": {"source": "a calculated one from the Alexandria database", "space_group": "C2/m", "cell": {"a": 7.768, "b": 13.462, "c": 7.744, "beta": 109.7}, "sites": [["La", "2a", 0, 0, 0], ["La", "2d", 0, 0.5, 0.5], ["La", "4g", 0, 0.3383, 0], ["Sc", "4h", 0, 0.1685, 0.5], ["Sb", "4i", 0.2266, 0, 0.7272], ["Sb", "8j", 0.248, 0.1742, 0.2667]]}}, "notes_on_the_results": {"notes": ["No lower state came from starting with parallel spins.", "It has no gap, as the valence and conduction bands overlap, by at least 0.56 eV.", "With spin–orbit coupling it has no gap, as the valence and conduction bands overlap by at least 0.73 eV. Without it there is none, as they overlap by at least 0.56 eV. The two overlaps come from different k-points, so a change in them needn't all be the coupling's."], "on_the_method": {"known_error": "On compounds with a large volume per atom in our tests, it missed measured formation enthalpies by 0.06 eV per atom and volumes by 1.7% on average. Its competing phases and elements may have used any of our builds. Put on one zero, their energies agreed within 0.13 meV per atom in nine of ten, but about one magnetic run in fifty ended in another state."}}, "run_times": {"relaxation_and_ground_state": ["The learned potential PET-MAD, first guess at the structure, which DFT may not use (12 atoms): 15 s on 4 vCPUs (AMD EPYC).", "r²SCAN+rVV10 single point (12 atoms, 3×3×3 k-mesh, spin-polarised): 23 s on 4 vCPUs (AMD EPYC).", "r²SCAN+rVV10 single point, 4 runs (12 atoms): from 10 s (100 k-points, light settings) to 26 s (294 k-points) on 16 vCPUs (AMD EPYC), summing to 61 s.", "r²SCAN+rVV10 relaxation (12 atoms, 5×5×5 k-mesh, 4 steps): 15 s on 16 vCPUs (AMD EPYC).", "r²SCAN+rVV10 single point with band energies, 2 runs (12 atoms, 5×5×5 k-mesh): 8 s (bands at 17 k-points) and 21 s (bands at 185 k-points) on 16 vCPUs (AMD EPYC).", "r²SCAN+rVV10 single point with density of states (12 atoms, 4×4×4 k-mesh, 8×8×8 k-mesh for the density of states): 17 s on 16 vCPUs (AMD EPYC).", "r²SCAN+rVV10+SOC single point with density of states (12 atoms, 4×4×4 k-mesh, 8×8×8 k-mesh for the density of states): 81 s on 16 vCPUs (AMD EPYC).", "r²SCAN+rVV10+SOC single point with band energies (12 atoms, 4×4×4 k-mesh, bands at 11 k-points): 29 s on 16 vCPUs (AMD EPYC).", "Together these used 64 vCPU-minutes."]}}